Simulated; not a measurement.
{"formula": "Y2CuAl7", "space_group": "P4mm", "property": "relaxed structure and formation energy", "method": {"name": "r²SCAN", "program": "dft", "known_error": "On alloys and other crystals with few anions or none in our tests, it missed measured formation enthalpies by 0.05 eV per atom and volumes by 1.5% on average. Its competing phases and elements may have used any of our builds. Put on one zero, their energies agreed within 0.13 meV per atom in nine of ten, but about one magnetic run in fifty ended in another state."}, "notes": ["A learned potential took the relaxation's first steps, and DFT finished it. No distortion of lower symmetry was looked for, except any that an order of spins or orbitals brings, so the crystal may be unstable against one.", "The hull is built from a list of measured and predicted phases of these elements, in the same method. Most of those were relaxed by a learned potential and then loosely by DFT, which in a few left the potential's cell as it was.", "In our tests the cohesive energies of 22 transition metals missed by 0.4 eV per atom on average, and a compound carries its elements' errors in proportion.", "The states at the Fermi level are averaged over about 0.1 eV.", "A label such as Y1 counts that element's sites, in the structure's order.", "The formation energy is relative to hcp Y (ferromagnetic in r²SCAN, unlike the real metal; the moments lower that metal by about 40 meV per Y atom), fcc Cu and fcc Al.", "Our list of phases has no other structure of this formula, so none was compared."], "values": {"formation_energy_eV_per_atom": -0.378, "energy_above_hull_meV_per_atom": 58, "cohesive_energy_eV_per_atom": 4.11, "band_gap_eV": 0.0, "states_at_fermi_level_per_eV_per_atom": 0.34, "unenhanced_sommerfeld_coefficient_mJ_per_K2_per_mol_of_atoms": 0.8, "density_g_per_cm3": 3.79, "volume_Å3_per_atom": 18.87, "magnetic_order": "none", "dimensions_of_bonding": 3, "is_polar": true, "nearest_neighbours_Å": {"Cu–Al": 2.33, "Al–Al": 2.48, "Y–Al": 3.11}, "neighbours": {"Y1": "16 Al at 3.17 to 3.57 Å", "Y2": "12 Al (4 at 3.11, 4 at 3.31 and 4 at 3.40 Å) and 4 Cu at 3.19 Å", "Cu": "5 Al (1 at 2.33 and 4 at 2.45 Å) and 4 Y at 3.19 Å", "Al1": "1 Cu at 2.33 Å, 4 Al at 2.65 Å and 4 Y at 3.11 Å", "Al2 and Al3": "5 Al at 2.48 to 2.65 Å and 4 Y at 3.17 to 3.18 Å", "Al4": "2 Cu at 2.45 Å, 6 Al (2 at 2.65 and 4 at 2.93 Å) and 4 Y (2 at 3.31 and 2 at 3.57 Å) [distorted cuboctahedron]", "Al5": "8 Al (2 at 2.62, 2 at 2.65 and 4 at 2.93 Å) and 4 Y (2 at 3.40 and 2 at 3.51 Å) [distorted cuboctahedron]"}, "lowest_mixture_of_other_formulas": [{"formula": "YAl3", "space_group": "P6_3/mmc", "share_of_atoms": 0.711, "formation_energy_eV_per_atom": -0.468, "structure_is_from": "the Materials Project"}, {"formula": "YCu4Al8", "space_group": "I4/mmm", "share_of_atoms": 0.144, "formation_energy_eV_per_atom": -0.339, "structure_is_from": "the Materials Project"}, {"formula": "YCu5Al7", "space_group": "Imm2", "share_of_atoms": 0.144, "formation_energy_eV_per_atom": -0.376, "structure_is_from": "the Materials Project"}], "energy_above_that_mixture_meV_per_atom": 58}, "structure": {"cell": {"a": 4.139, "c": 11.018}, "sites": [["Y", "1a", 0, 0, 0], ["Y", "1b", 0.5, 0.5, 0.4981], ["Cu", "1a", 0, 0, 0.3822], ["Al", "1a", 0, 0, 0.5933], ["Al", "1b", 0.5, 0.5, 0.1136], ["Al", "1b", 0.5, 0.5, 0.8888], ["Al", "2c", 0.5, 0, 0.264], ["Al", "2c", 0.5, 0, 0.7428]], "relaxed_in": "r²SCAN", "before_relaxation": {"source": "a guess, made by putting other elements into another crystal's structure, and relaxing or resizing it with learned potentials", "space_group": "P4mm", "cell": {"a": 4.158, "c": 10.9}, "sites": [["Y", "1a", 0, 0, 0], ["Y", "1b", 0.5, 0.5, 0.493], ["Cu", "1a", 0, 0, 0.373], ["Al", "1a", 0, 0, 0.5862], ["Al", "1b", 0.5, 0.5, 0.1089], ["Al", "1b", 0.5, 0.5, 0.883], ["Al", "2c", 0.5, 0, 0.2574], ["Al", "2c", 0.5, 0, 0.7369]]}}, "notes_on_the_results": {"notes": ["The relaxed crystal is itself among the listed phases, one built by analogy with a form of La₂CuAl₇.", "No lower state came from starting with parallel or opposed spins."]}, "run_times": {"relaxation_and_ground_state": ["The learned potential PET-MAD, first guess at the structure, which DFT may not use (10 atoms): 19 s on 4 vCPUs (Intel Xeon).", "r²SCAN single point, 8 runs (10 atoms): from 6 s (196 k-points, light settings) to 14 s (196 k-points, spin-polarised, light settings) on 4 vCPUs (AMD EPYC), summing to 85 s.", "r²SCAN single point, 4 runs (20 atoms, spin-polarised, light settings): from 11 s (98 k-points) to 18 s (108 k-points) on 16 vCPUs (AMD EPYC), summing to 57 s.", "r²SCAN relaxation (10 atoms, 196 k-points, 5 steps): 15 s on 4 vCPUs (AMD EPYC).", "r²SCAN single point with band energies (10 atoms, 256 k-points, bands at 115 k-points): 7 s on 16 vCPUs (AMD EPYC).", "Together these used 25 vCPU-minutes."]}}